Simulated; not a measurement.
{"formula": "MnTe2O5", "space_group": "P4_2/nbc", "property": "phonon spectrum", "method": {"name": "harmonic phonons by finite displacements in r²SCAN+U", "program": "The DFT code for the forces and phonopy 4.13 for the interpolation, with our own scripts for the force constants and sums", "known_error": "In our tests of r²SCAN on magnetic insulators, mostly with a U, the highest optical frequency at Γ, without any longitudinal shift, was typically 1% from the measured one and at worst 35% (17 crystals), and the entropy, which lacks the spins' part, up to 22% too low (4)."}, "notes": ["The force constants are from frozen waves at 6 distinct wavevectors, on a superlattice that is at least 17 Å across.", "The LO–TO splitting is from Born charges and ε∞ found by perturbation theory with PBEsol+U, on the crystal as relaxed in PBEsol+U, with a U of 3.9 eV on Mn, so the longitudinal modes and the highest frequency are less sure than the rest.", "The sums over the modes are given whether or not the crystal survives to each temperature, and leave out anharmonicity, thermal expansion and the spins' part.", "An instability between the calculated wavevectors could be missed, as could a weak one to a uniform strain.", "The Debye temperature is that of a Debye spectrum with the same mean frequency, and can lie far from the usual one, which rests on the sound waves.", "The dispersion's lines are in the reciprocal axes of the conventional cell, and run from Γ up to the wave that doubles the primitive cell. A point with * is interpolated, which is least sure for the lowest branches, and can make a real mode imaginary. At ζ = 0 the longitudinal modes have their shift for that direction. Only the lowest and the highest modes are listed, and … stands for the rest.", "The values leave out spin–orbit coupling.", "The remaining notes are on the crystal's structure and ground state.", "In our tests on oxides of divalent Mn or Ni, the gap in r²SCAN with a U was mostly too narrow, by up to 1.8 eV.", "r²SCAN+U can choose the wrong magnetic order, or give one to a crystal that really has none."], "values": {"has_imaginary_modes": false, "highest_frequency_cm-1": 769, "optical_frequencies_at_gamma_cm-1": [34, 34, 39, 40, 40, 60, 60, 62, 62, 62, 65, 68, 68, 74, 74, 75, 76, 92, 92, 93, 93, 94, 94, 97, 99, 99, 100, 102, 108, 108, 110, 113, 117, 117, 118, 125, 125, 131, 134, 138, 140, 140, 144, 144, 145, 145, 148, 148, 150, 157, 159, 159, 160, 162, 162, 169, 169, 175, 177, 179, 179, 183, 186, 186, 190, 191, 193, 193, 197, 199, 199, 199, 205, 209, 213, 213, 214, 214, 218, 220, 231, 234, 236, 236, 240, 241, 252, 254, 256, 256, 259, 259, 259, 276, 276, 287, 289, 297, 298, 298, 298, 310, 310, 316, 316, 316, 325, 325, 332, 336, 343, 350, 350, 353, 362, 366, 376, 376, 376, 378, 378, 380, 380, 394, 394, 397, 400, 400, 410, 413, 413, 415, 417, 417, 418, 436, 439, 439, 443, 451, 451, 452, 456, 457, 459, 462, 462, 464, 467, 548, 553, 553, 556, 569, 587, 587, 639, 639, 655, 660, 660, 660, 660, 665, 671, 676, 686, 699, 699, 702, 704, 704, 711, 712, 717, 718, 721, 721, 732, 732, 732, 734, 734, 741, 751, 751, 755, 766, 769], "frequencies_at_zone_boundary_cm-1": {"A": [23, 23, 33, 33, 52, 52, 52, 52, 61, 61, 61, 61, 65, 65, 67, 67, 68, 68, 72, 72, 72, 72, 76, 76, 95, 95, 107, 107, 107, 107, 110, 110, 115, 115, 115, 115, 119, 119, 122, 122, 122, 122, 130, 130, 146, 146, 150, 150, 156, 156, 156, 156, 165, 165, 170, 170, 170, 170, 171, 171, 172, 172, 178, 178, 185, 185, 197, 197, 197, 197, 198, 198, 201, 201, 206, 206, 206, 206, 208, 208, 228, 228, 230, 230, 230, 230, 230, 230, 239, 239, 252, 252, 261, 261, 261, 261, 280, 280, 291, 291, 300, 300, 300, 300, 314, 314, 318, 318, 330, 330, 330, 330, 339, 339, 347, 347, 368, 368, 368, 368, 380, 380, 380, 380, 386, 386, 389, 389, 399, 399, 403, 403, 413, 413, 413, 413, 433, 433, 439, 439, 439, 439, 439, 439, 457, 457, 457, 457, 469, 469, 469, 469, 569, 569, 572, 572, 575, 575, 575, 575, 648, 648, 653, 653, 668, 668, 668, 668, 682, 682, 682, 682, 714, 714, 714, 714, 720, 720, 723, 723, 741, 741, 741, 741, 751, 751, 751, 751, 752, 752, 752, 752], "Z": [24, 24, 33, 33, 42, 42, 46, 46, 47, 47, 57, 57, 64, 64, 67, 67, 74, 74, 82, 82, 90, 90, 94, 94, 100, 100, 103, 103, 103, 103, 108, 108, 109, 109, 113, 113, 113, 113, 124, 124, 127, 127, 133, 133, 138, 138, 151, 151, 154, 154, 157, 157, 157, 157, 160, 160, 166, 166, 175, 175, 180, 180, 182, 182, 184, 184, 198, 198, 199, 199, 201, 201, 201, 201, 209, 209, 215, 215, 216, 216, 220, 220, 230, 230, 230, 230, 232, 232, 241, 241, 252, 252, 260, 260, 264, 264, 277, 277, 293, 293, 301, 301, 312, 312, 313, 313, 323, 323, 329, 329, 351, 351, 355, 355, 358, 358, 361, 361, 366, 366, 368, 368, 371, 371, 383, 383, 392, 392, 400, 400, 404, 404, 417, 417, 420, 420, 426, 426, 436, 436, 439, 439, 453, 453, 455, 455, 458, 458, 461, 461, 467, 467, 558, 558, 569, 569, 571, 571, 640, 640, 658, 658, 660, 660, 660, 660, 673, 673, 687, 687, 700, 700, 703, 703, 707, 707, 718, 718, 720, 720, 722, 722, 732, 732, 734, 734, 751, 751, 752, 752, 767, 767], "M": [25, 25, 29, 29, 47, 47, 53, 53, 58, 58, 59, 59, 67, 67, 67, 67, 68, 68, 69, 69, 80, 80, 86, 86, 88, 88, 94, 94, 99, 99, 111, 111, 114, 114, 116, 116, 118, 118, 127, 127, 133, 133, 137, 137, 143, 143, 151, 151, 152, 152, 155, 155, 159, 159, 164, 164, 167, 167, 174, 174, 175, 175, 179, 179, 183, 183, 186, 186, 187, 187, 187, 187, 190, 190, 195, 195, 203, 203, 210, 210, 221, 221, 225, 225, 237, 237, 242, 242, 251, 251, 252, 252, 253, 253, 261, 261, 269, 269, 293, 293, 297, 297, 306, 306, 311, 311, 314, 314, 317, 317, 326, 326, 330, 330, 340, 340, 362, 362, 364, 364, 379, 379, 385, 385, 386, 386, 393, 393, 408, 408, 410, 410, 413, 413, 426, 426, 433, 433, 434, 434, 441, 441, 445, 445, 453, 453, 459, 459, 461, 461, 478, 478, 552, 552, 553, 553, 588, 588, 594, 594, 650, 650, 651, 651, 664, 664, 673, 673, 682, 682, 682, 682, 710, 710, 721, 721, 722, 722, 723, 723, 731, 731, 747, 747, 749, 749, 750, 750, 752, 752, 754, 754], "X": [35, 35, 40, 40, 45, 45, 45, 45, 58, 58, 59, 59, 65, 65, 68, 68, 70, 70, 73, 73, 79, 79, 86, 86, 88, 88, 97, 97, 100, 100, 112, 112, 113, 113, 114, 114, 120, 120, 124, 124, 132, 132, 138, 138, 139, 139, 143, 143, 152, 152, 157, 157, 157, 157, 162, 162, 167, 167, 175, 175, 179, 179, 184, 184, 184, 184, 188, 188, 190, 190, 191, 191, 196, 196, 197, 197, 202, 202, 217, 217, 220, 220, 227, 227, 232, 232, 240, 240, 247, 247, 252, 252, 258, 258, 263, 263, 281, 281, 282, 282, 297, 297, 297, 297, 316, 316, 319, 319, 320, 320, 326, 326, 330, 330, 358, 358, 364, 364, 365, 365, 374, 374, 374, 374, 387, 387, 389, 389, 402, 402, 407, 407, 414, 414, 418, 418, 430, 430, 437, 437, 439, 439, 452, 452, 455, 455, 457, 457, 465, 465, 468, 468, 551, 551, 554, 554, 580, 580, 606, 606, 643, 643, 653, 653, 668, 668, 673, 673, 690, 690, 694, 694, 707, 707, 711, 711, 724, 724, 726, 726, 730, 730, 732, 732, 738, 738, 750, 750, 756, 756, 764, 764], "R": [36, 36, 41, 41, 45, 45, 45, 45, 53, 53, 53, 53, 66, 66, 69, 69, 73, 73, 76, 76, 81, 81, 81, 81, 92, 92, 99, 99, 107, 107, 108, 108, 114, 114, 116, 116, 122, 122, 124, 124, 126, 126, 130, 130, 144, 144, 147, 147, 152, 152, 152, 152, 164, 164, 166, 166, 171, 171, 175, 175, 179, 179, 179, 179, 186, 186, 197, 197, 199, 199, 199, 199, 205, 205, 207, 207, 208, 208, 216, 216, 218, 218, 221, 221, 226, 226, 243, 243, 246, 246, 247, 247, 257, 257, 263, 263, 287, 287, 291, 291, 302, 302, 309, 309, 310, 310, 320, 320, 328, 328, 330, 330, 347, 347, 358, 358, 361, 361, 369, 369, 378, 378, 381, 381, 385, 385, 389, 389, 395, 395, 402, 402, 410, 410, 420, 420, 423, 423, 429, 429, 446, 446, 448, 448, 456, 456, 460, 460, 464, 464, 466, 466, 565, 565, 565, 565, 582, 582, 586, 586, 643, 643, 652, 652, 667, 667, 675, 675, 688, 688, 701, 701, 701, 701, 715, 715, 715, 715, 724, 724, 730, 730, 738, 738, 741, 741, 750, 750, 756, 756, 762, 762]}, "dispersion_cm-1": {"(ζ, 0, 0)": {"ζ = 0": [0, 0, 0, 34, 39, 40, 40, 50, 60, 60, 61, 61, 62, 65, 68, 69, 74, 74, 75, 76, "…", 751, 755, 758, 766, 769], "ζ = 1/4*": [21, 23, 33, 35, 39, 41, 42, 50, 56, 60, 61, 61, 61, 66, 69, "…", 746, 755, 760, 764, 767], "ζ = 1/2": [35, 35, 40, 40, 45, 45, 45, 45, 58, 58, 59, 59, 65, 65, 69, 69, 70, 70, 73, 73, 79, 79, 86, 86, 88, 88, 97, 97, 100, 100, "…", 732, 732, 738, 738, 750, 750, 756, 756, 764, 764]}, "(ζ, ζ, 0)": {"ζ = 0": [0, 0, 0, 34, 39, 40, 40, 50, 60, 60, 61, 61, 62, 65, 68, 69, 74, 74, 75, 76, "…", 751, 755, 758, 766, 769], "ζ = 1/4*": [14, 30, 36, 41, 42, 44, 47, 49, 56, 58, 59, 60, 60, 64, 68, "…", 751, 751, 759, 762, 765], "ζ = 1/2": [25, 25, 29, 29, 47, 47, 53, 53, 58, 58, 59, 59, 67, 67, 67, 67, 68, 68, 69, 69, 80, 80, 86, 86, 88, 88, 94, 94, 99, 99, 111, 111, "…", 747, 747, 749, 749, 750, 750, 752, 752, 754, 754]}, "(0, 0, ζ)": {"ζ = 0": [0, 0, 0, 34, 34, 40, 40, 40, 60, 60, 61, 61, 62, 65, 68, 68, 74, 74, 75, 76, 92, 92, 93, 93, 94, "…", 741, 751, 751, 755, 766, 769], "ζ = 1/4*": [15, 15, 33, 33, 37, 40, 40, 42, 55, 55, 57, 60, 60, 63, 63, 66, 77, 78, 78, 80, 92, 92, 94, "…", 746, 751, 751, 755, 766, 768], "ζ = 1/2": [24, 24, 33, 33, 42, 42, 46, 46, 47, 47, 57, 57, 64, 64, 67, 67, 74, 74, 82, 82, 90, 90, 94, 94, 100, 100, 103, 103, 103, 103, "…", 732, 732, 734, 734, 751, 751, 752, 752, 767, 767]}}, "density_of_states": {"bin_width_cm-1": 40, "percent_of_modes": [2, 9, 9, 8, 11, 7, 5, 6, 4, 6, 6, 6, 0, 1, 3, 0, 4, 5, 7, 1]}, "mean_frequency_cm-1": 326, "mean_frequency_by_element_cm-1": {"Mn": 174, "Te": 177, "O": 416}, "debye_temperature_of_the_mean_frequency_K": 625, "widest_gap_cm-1": 70, "branch_groups": [{"branches": 152, "range_cm-1": [0, 478], "kinetic_energy_percent": {"O": 55, "Te": 30, "Mn": 16}}, {"branches": 40, "range_cm-1": [548, 769], "kinetic_energy_percent": {"O": 93}}], "zero_point_energy_meV_per_atom": 60.6, "vibrational_free_energy_meV_per_atom": {"50 K": 60, "100 K": 58, "200 K": 45, "298 K": 25, "600 K": -75, "1000 K": -263}, "vibrational_entropy_J_per_K_mol_atoms": {"50 K": 2.7, "100 K": 7.5, "200 K": 16.4, "298 K": 23.6, "600 K": 38.8, "1000 K": 51.0}, "isochoric_heat_capacity_J_per_K_mol_atoms": {"50 K": 4.5, "100 K": 9.7, "200 K": 16.2, "298 K": 19.7, "600 K": 23.3, "1000 K": 24.3}, "isochoric_specific_heat_at_298_K_J_per_g_K": 0.403, "mean_on_site_force_constant_N_per_m": {"Mn": 128, "Te": 427, "O": 203}, "rms_displacement_along_one_axis_at_298_K_Å": {"Mn": 0.144, "Te": 0.092, "O": 0.112}, "rms_displacement_along_one_axis_at_0_K_Å": {"Mn": 0.053, "Te": 0.036, "O": 0.061}, "rms_displacement_by_axis_at_298_K_Å": {"Mn": {"c": 0.078, "perpendicular to c": 0.168}, "Te": {"c": 0.087, "perpendicular to c": 0.095}, "O": {"c": 0.094, "perpendicular to c": 0.119}}}, "structure": {"origin_choice": 2, "cell": {"a": 8.814, "c": 12.967}, "sites": [["Mn", "4a", 0.25, 0.25, 0], ["Mn", "4c", 0.25, 0.25, 0.25], ["Te", "16k", 0.0381, 0.5643, 0.117], ["O", "8j", 0.5537, 0.5537, 0.25], ["O", "16k", 0.0248, 0.1242, 0.952], ["O", "16k", 0.1024, 0.17, 0.3655]], "relaxed_in": "r²SCAN+U (U = 1.7 eV on Mn)", "starting_structure": "a measured one from the Crystallography Open Database"}, "ground_state": {"method": "r²SCAN+U", "program": "dft", "energy_above_hull_meV_per_atom": 3, "magnetic_order": "antiferromagnetic"}, "notes_on_the_results": {"notes": ["The optical frequencies at Γ are without the shift of the longitudinal modes, which takes none above the highest.", "The zone's boundary is listed only where a wave doubles the cell. The softest mode there has 62% of its kinetic energy on Mn, 27% on Te and 10% on O, and moves the atoms mostly perpendicular to c. Mn moves furthest.", "The forces are those of its calculated antiferromagnetic order at 0 K."]}, "run_times": {"this_property": ["r²SCAN+U single point, 71 runs (spin-polarised): from 89 s (64 atoms, 32 k-points) to 19 min (128 atoms, 16 k-points) on 16 vCPUs, summing to 5.6 h.", "r²SCAN+U single point, 45 runs (spin-polarised): from 6 s (64 atoms, 32 k-points) to 11 s (128 atoms, 16 k-points) on one H100 GPU, summing to 6.8 min.", "PBEsol+U single point, 2 runs (64 atoms, spin-polarised): 73 s (18 k-points) and 2.2 min (36 k-points) on 4 vCPUs.", "PBEsol+U relaxation (64 atoms, 18 k-points, spin-polarised, 7 steps): 4.4 min on 4 vCPUs (Intel Xeon Platinum 8488C).", "PBEsol+U single point with band energies, 2 runs (64 atoms, 36 k-points, spin-polarised): 2.5 min (bands at 6 k-points) and 3.1 min (bands at 16 k-points) on 4 vCPUs.", "PBEsol+U DFPT permittivity and Born charges with their ground state (64 atoms, 18 k-points, 144-point k-mesh for the field's response in a reduced basis, spin-polarised): 8.8 min on one H100 GPU.", "phonopy, phonon spectrum and thermal properties from given force constants (64 atoms): 9 s on 4 vCPUs (AMD EPYC).", "phonopy, phonon density of states from given force constants (64 atoms): 4 s on 4 vCPUs (AMD EPYC).", "phonopy, phonon dispersion from given force constants (64 atoms): 5 s on 4 vCPUs (Intel Xeon).", "Together these used 90 vCPU-hours and 16 min of an H100."]}}